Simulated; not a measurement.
{"formula": "CoSF", "space_group": "P2/m", "property": "electric field gradients and quadrupole couplings", "method": {"name": "r²SCAN", "program": "dft", "known_error": "In our tests on 74 crystals, none a known magnet or with a U, 83 quadrupole couplings lay typically 10% from the measured ones, but small ones can be far off, and in four salts with nearly degenerate d orbitals Fe's Mössbauer splittings were mostly 1.6 to 3 times too large."}, "notes": ["The gradients are for atoms at rest. Vzz is the tensor's principal value of largest size. A coupling is the size of eQVzz/h, for the isotope's tabulated quadrupole moment Q (Stone, IAEA, INDC(NDS)-0833, 2021). A site's number counts its element's sites in the structure's order.", "The gradients are those of the magnetic state, whose order, uneven filling of the orbitals or slight distortion can give a site a gradient or an asymmetry that the structure's symmetry forbids. Where it makes a site's atoms differ, the largest is given. An NQR line leaves out the hyperfine field of that order, which would split it.", "The remaining notes are on the crystal's structure and ground state.", "r²SCAN can choose the wrong magnetic order, or give one to a crystal that really has none."], "caution": "Some of these results are doubtful; see the notes after them.", "structure": {"cell": {"a": 4.422, "b": 3.245, "c": 5.65, "beta": 96.63}, "sites": [["Co", "1a", 0, 0, 0], ["Co", "1h", 0.5, 0.5, 0.5], ["S", "2m", 0.2066, 0, 0.6168], ["F", "2n", 0.2482, 0.5, 0.138]], "relaxed_in": "r²SCAN", "starting_structure": "a calculated one from the Open Quantum Materials Database"}, "values": {"sites": {"Co1": {"Vzz_1e21_V_per_m2": 11.3, "asymmetry": 0.91, "Vzz_axis": "at 55° to its shortest bond (to F)", "isotope": "59Co", "quadrupole_coupling_size_MHz": 115, "highest_NQR_line_MHz": 22.4}, "Co2": {"Vzz_1e21_V_per_m2": 3.1, "asymmetry": 0.01, "Vzz_axis": "at 27° to its shortest bond (to F)", "isotope": "59Co", "quadrupole_coupling_size_MHz": 31.5, "highest_NQR_line_MHz": 6.76}, "S": {"Vzz_1e21_V_per_m2": 20.4, "asymmetry": 0.09, "isotope": "33S", "quadrupole_coupling_size_MHz": 34.3, "highest_NQR_line_MHz": 17.2}, "F": {"Vzz_1e21_V_per_m2": -8.14, "asymmetry": 0.15}}}, "ground_state": {"method": "r²SCAN", "program": "dft", "energy_above_hull_meV_per_atom": 137, "magnetic_order": "antiferromagnetic"}, "notes_on_the_results": {"notes": ["By Löwdin's projections, Co1's d orbitals hold 7.29 electrons, and dxy + dx²−y² − (dxz + dyz)/2 − dz² is +0.32, with z along the axis of Vzz; Co2's d orbitals hold 7.72 electrons, and dxy + dx²−y² − (dxz + dyz)/2 − dz² is −0.07, with z along the axis of Vzz. These counts move charge from anions to cations, so they compare only between sites with like neighbours, and to about 0.03 electron. A positive imbalance makes Vzz more positive, but uneven p orbitals, which aren't counted, often outweigh it.", "Where the asymmetry is near 1, Vzz's sign and axis say little.", "The remaining notes are on the crystal's structure and ground state.", "Without a U, the gap in r²SCAN of a compound with moments on an open d shell can be several times too narrow."]}, "run_times": {"this_property": ["r²SCAN single point with electric field gradients (12 atoms, 240 k-points, spin-polarised): 21 s on 16 vCPUs (AMD EPYC).", "r²SCAN single point (12 atoms, 240 k-points, spin-polarised): 14 s on 16 vCPUs (AMD EPYC).", "Together these used 9.3 vCPU-minutes."]}}